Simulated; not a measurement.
{"formula": "Ca2Ge3", "space_group": "Cmcm", "property": "optical response and colour of a metal", "method": {"name": "r²SCAN", "program": "dft", "known_error": "In our tests on 21 metals, its reflectance near 633 nm missed the measured one by 4 percentage points in the median, but by 19 to 28 in copper, TiN and AuAl₂, and in an earlier test by 38 in VN."}, "notes": ["The spectrum is that of independent particles, without local fields or spin–orbit coupling. The free electrons' damping isn't calculated, but taken as 0.1 eV. The transitions between bands are smeared by 0.1 eV, and their lifetimes, which would smooth peaks and dips, are left out.", "A reflectance is a flat surface's at normal incidence, and the colour is that of its mirror reflection in daylight. They and ε are means over polarisations. The film is free-standing and has that mean ε, and the sunlight is AM1.5G. The sphere is far smaller than the wavelength, and a value for a range is a mean over photon energy. The dip is the lowest clear local minimum from 390 to 750 nm, and its place is only rough.", "The lowest plasmon is taken as the first energy at which ε₁ rises through zero with an ε₂ under 2, or under 5 if that zero is sharp. The strongest peak of energy loss can lie far higher. Over 8 eV ε₁ often grazes zero, so the plasmon can be many eV wide, and another zero could have counted. Its energy hasn't been tested against measurement."], "structure": {"cell": {"a": 4.436, "b": 27.255, "c": 3.984}, "sites": [["Ca", "4c", 0, 0.0763, 0.25], ["Ca", "4c", 0, 0.7968, 0.25], ["Ge", "4c", 0, 0.3753, 0.25], ["Ge", "4c", 0, 0.4726, 0.25], ["Ge", "4c", 0, 0.6827, 0.25]], "relaxed_in": "r²SCAN", "starting_structure": "a calculated one from the Alexandria database"}, "values": {"unscreened_plasma_energy_of_free_electrons_eV": 3.51, "least_unscreened_plasma_energy_over_polarisations_eV": 2.6, "polarisation_of_plasmon_and_onset": "along c", "lowest_plasmon_eV": 13.63, "interband_onset_eV": null, "reflectance_percent": {"450 nm": 41, "550 nm": 43, "633 nm": 43, "650 nm": 43}, "permittivity_at_633_nm": {"ε1": -1.8, "ε2": 16}, "dip_in_reflectance": {"wavelength_nm": 480, "reflectance_percent": 37}, "interband_ε2": {"0.5 eV": 23, "0.75 eV": 19, "1 eV": 19, "1.25 eV": 20, "1.5 eV": 20, "2 eV": 15, "3 eV": 14, "5 eV": 7.0}, "plasmonic_quality_−ε1/ε2_at_633_nm": 0.11, "colour_CIELAB": {"L*": 71, "a*": 1, "b*": 2, "C*": 2}, "sunlight_absorbed_by_an_opaque_piece_percent": 51, "daylight_through_a_10_nm_film_percent": 36, "width_of_hyperbolic_range_eV": 0.0, "absorption_of_a_small_sphere_in_water_um2_per_um3": {"400 to 700 nm": 12, "700 to 1350 nm": 9.8}, "mean_interband_ε2_from_800_to_2500_nm": 20}, "ground_state": {"method": "r²SCAN", "program": "dft", "energy_above_hull_meV_per_atom": 89, "magnetic_order": "none"}, "notes_on_the_results": {"notes": ["The free electrons' plasma energy is 3.51 eV (3.6 along a, 2.6 along b and 4.1 along c). The plasmon is given for light polarised along c, where the crystal conducts best. That polarisation's ε₁ first rises through zero at 0.97 eV, but with an ε₂ of 11 that is too damped to count as a plasmon. The lowest zero that is sharp, or has little loss, is the plasmon at 13.63 eV.", "Up to 8 eV, the mean ε₂ of the transitions between bands has a local peak of 16 at 3.2 eV. For light polarised along c, the ε₂ of the transitions between bands is already over 1 at 0.3 eV, the lowest energy that is looked at, so no onset is given. A clear window, in which it stays under 1 just above the plasmon, is looked for only where the plasmon lies under 5 eV.", "At 633 nm, by axis, ε is 3.5 + 2.6i along a, −15 + 31i along b and 5.8 + 14i along c. Depending on the polarisation, it reflects 15% along a, 70% along b and 43% along c, a contrast of 55 points.", "Between 0.5 and 5 eV, a small sphere of it in water absorbs with its most prominent peak at 1.35 eV, where its cross-section for each volume is 13 μm² per μm³ and ε is −2.0 + 4.3i for the polarisation that absorbs most. By 5 eV that cross-section has risen further, to 75. The sphere's plasmon needs ε₁ near −3.5 and a small ε₂.", "From 2.75 eV to 4.86 eV, ε₁ is negative for one polarisation and positive for another, and that is the widest of several such stretches. But to count as hyperbolic it has to be larger in size than ε₂ in both, and no such range is 0.05 eV wide. Within that stretch it comes nearest at 3.76 eV, where ε is 7.9 + 9.2i along a, −7.2 + 9.4i along b and −6.3 + 15i along c."]}, "run_times": {"this_property": ["r²SCAN single point with independent-particle optics (10 atoms, 240 k-points, 152 bands, k·p interpolation between the k-points): 2.7 min on 4 vCPUs (AMD EPYC)."]}}